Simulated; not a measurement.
{"formula": "Tl5Ti2Cl12", "space_group": "C2", "property": "orbital make-up of the electronic states", "method": {"name": "r²SCAN+U+rVV10 (U = 1.4 eV on Ti), with Löwdin's projections of the states", "program": "our DFT code", "known_error": "In our tests on eleven compounds of Cr to Ni, VASP's U, which acts on other orbitals than our DFT code's, gave the d states 1 to 9 points more of the valence edge, in one made the lowest empty state another band's, and moved the d states' centre up by up to 0.4 eV and the anion's p down by up to 0.6 in the five where those were compared, while another choice of orbitals often changes a share by 10 to 60% of itself."}, "notes": ["Our DFT code projects the states on free atoms' orbitals, made orthogonal by Löwdin's method, and our own script averages over energy, so counts and shares are approximate.", "A shell's centre is the mean energy of the middle 80% of its filled states, over all its element's atoms, and its marks are the means around their 10% and 90% points. Its count includes its share of the bonds, so a formally empty shell has one too.", "Energies are from the valence-band top, and states are counted down to −17 eV. A shell may have gaps between its marks, so its centre is a mean and needn't be a level. Weight in a distant band can pull a mark far out, and the centre too.", "The U lowers the filled states of the shell that it acts on and raises the empty ones, so these figures depend on its size.", "The shares of the highest filled and the lowest empty state are means over any states that are degenerate with them. Those within 0.3 eV can differ, since a flatter band nearby can outweigh that state.", "The rest of the states lies in shells that aren't named, such as most elements' outer s, or in no orbital, as between the atoms. Most metals' empty p shells aren't projected on, so their neighbours' counts and shares take in part of that weight.", "These states are calculated without spin–orbit coupling, which would split Tl 6p.", "The remaining notes are on the crystal's structure and ground state.", "In our tests on five chlorides and bromides, the gap in r²SCAN with a U was up to 1.5 eV too narrow.", "r²SCAN+U+rVV10 can choose the wrong magnetic order, or give one to a crystal that really has none.", "A U can give moments to a compound with one d electron that really has none, as it does the metal SrVO₃, and VO₂, whose ions really pair.", "With a U, an order of the d orbitals can distort a crystal far more than it really does."], "caution": "The crystal's structure or ground state is in some doubt; see the notes after the results.", "values": {"filled_shells": {"Tl 6s": {"electrons_per_atom": 1.9, "centre_eV": -3.57, "lower_mark_eV": -5.4, "upper_mark_eV": -0.7}, "Tl 6p": {"electrons_per_atom": 0.8, "centre_eV": null, "lower_mark_eV": null, "upper_mark_eV": -1.2}, "Ti 3d": {"electrons_per_atom": 2.4, "centre_eV": null, "lower_mark_eV": null, "upper_mark_eV": -0.8}, "Cl 3p": {"electrons_per_atom": 5.4, "centre_eV": -2.95, "lower_mark_eV": -5.0, "upper_mark_eV": -1.2}}, "shares_within_0.3_eV_of_the_valence_band_top_percent": {"Cl 3p": 60, "Tl 6s": 31, "Tl 6p": 4, "Ti 3d": 3, "the rest": 2}, "shares_within_0.3_eV_of_the_conduction_band_bottom_percent": {"Ti 3d": 87, "Cl 3p": 10, "Tl 6s": 1, "the rest": 2}, "shares_of_the_highest_filled_state_percent": {"Cl 3p": 55, "Tl 6s": 33, "Tl 6p": 6, "Ti 3d": 4, "the rest": 2}, "shares_of_the_lowest_empty_state_percent": {"Ti 3d": 91, "Cl 3p": 6, "the rest": 3}}, "structure": {"cell": {"a": 16.289, "b": 7.304, "c": 8.968, "beta": 96.71}, "sites": [["Tl", "2a", 0, 0, 0], ["Tl", "4c", 0.2389, 0.5018, 0.7915], ["Tl", "4c", 0.2485, 0.0088, 0.7873], ["Ti", "2b", 0, 0.2737, 0.5], ["Ti", "2b", 0, 0.7554, 0.5], ["Cl", "4c", 0.0262, 0.5001, 0.6892], ["Cl", "4c", 0.0307, 0.0219, 0.6749], ["Cl", "4c", 0.1365, 0.265, 0.4602], ["Cl", "4c", 0.1383, 0.758, 0.4613], ["Cl", "4c", 0.1457, 0.2597, 0.0054], ["Cl", "4c", 0.1476, 0.7509, 0.9868]], "relaxed_in": "r²SCAN+U+rVV10 (U = 1.4 eV on Ti)", "starting_structure": "a calculated one from the Alexandria database"}, "ground_state": {"method": "r²SCAN+U+rVV10", "program": "our DFT code", "energy_above_hull_meV_per_atom": 103, "magnetic_order": "antiferromagnetic"}, "notes_on_the_results": {"notes": ["Part of Tl 6p lies far down, among the s bands, which pull its lower mark down to −14.7 eV, and can pull its centre too, which comes out at −5.07 eV, so neither is given as a value.", "Part of Ti 3d lies far down, among the s bands, which pull its lower mark down to −8.7 eV, and can pull its centre too, which comes out at −3.63 eV, so neither is given as a value.", "The remaining notes are on the crystal's structure and ground state.", "The crystal's relaxation began in space group C2/m with 19 atoms in the primitive cell, and didn't keep that symmetry.", "The spins lie 7.3 Å or more apart and hardly couple, so they would be paramagnetic at all but the lowest temperatures.", "The electrons with a U may settle in several states, and this is the lowest that a search found in this cell.", "The ground state's band edges weren't searched for again with spin–orbit coupling, so its gap with that may be too wide."]}, "run_times": {"this_property": ["Our DFT code, r²SCAN+U+rVV10 single point with density of states (38 atoms, 36 k-points, 210-point k-mesh for the density of states, spin-polarised): 23 min on 16 vCPUs (Intel Xeon)."]}}